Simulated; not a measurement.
{"material": "amorphous SiO₂/largely crystalline HfO₂ with an oxide layer of 50% Gd and 50% Yb", "family": "dipole layers between amorphous silica and largely crystalline hafnia", "design": {"dopant": "Gd", "codopant": "Yb", "share": 50}, "added_cations_1e14_per_cm2": {"Gd": 3.63, "Yb": 3.63}, "method": "Learned potentials made this structure. NEP89 quenched the two films, and PET-MAD relaxed them, and then, with every mass set to 25 u, melted the middle of the stack at 5000 K, held it at 3200 K for 4.5 ps, cooled it to 1400 K in 9 ps and then to 100 K, and relaxed it. r²SCAN in VASP at 420 eV (PAW, Γ point, dipole correction) then relaxed it for up to 12 steps, towards 0.12 eV/Å. Atoms tagged 0 stayed where the potentials put them, and those tagged 2 moved as one body. A threshold shift is the vacuum step of a blank, which is the same stack with a layer of HfO₂, less this stack's. The learned potential is poor for open 4f shells, so it melted Y in place of Gd, and only the DFT relaxation tells the two apart. There Gd is trivalent, with its 4f electrons held in the core, so their levels are left out of the gap. The learned potential is poor for open 4f shells, so it melted Lu in place of Yb, and only the DFT relaxation tells the two apart. There Yb is trivalent, with its 4f electrons held in the core, so their levels are left out of the gap. Our DFT code has no PAW file of Eu, Gd or Yb with 4f in the core, so VASP calculated these cells. The undoped ones are our DFT code's.", "check_against_measurements": "This method missed its check: for six elements, differences between mean shifts were 0.32 V off, where 0.25 was allowed and predicting no change gives 0.44. That supports a large change's direction, and not its size. The other quantities are unchecked. Measured with Gd alone, in other stacks: about −0.35 V from a cap of unknown dose, though +0.11 V without the gate's silicon overlayer (Caraveo-Frescas et al., Applied Physics Letters, 2012). No measured shift was compared for Yb.", "limits": "There is no silicon channel, gate metal or fixed charge, and the layer was put at the interface by hand. The potentials have no explicit long-range electrostatics. PET-MAD's energies favour large dipoles more than r²SCAN's do, so it probably exaggerates differences between layers. The slab's free faces can set its gap. The melt's height is fixed by an assumed volume for each oxide, which the added thickness mostly repeats.", "note": "This is one small glass. Its step scatters from glass to glass by 0.6 to 1.2 V, depending on the layer, so only the mean of many is a prediction. A state's shares are of its weight inside VASP's PAW spheres, and another division would give other shares.", "zero_of_the_shifts": "The blank only adds HfO₂ to HfO₂, which should shift nothing, yet its vacuum step lies 0.26 ± 0.05 V from that of the stack with no layer, for an unknown cause. So the zero of these shifts is unsure by about that much, and those from the blank were mostly more negative than the measured ones.", "threshold_shift_of_all_cells_V": {"mean": -0.424, "standard_error": 0.083, "cells": 128, "mean_from_the_stack_with_no_layer": -0.159}, "r2SCAN": {"vacuum_step_hafnia_less_silica_eV": -0.927, "slab_gap_eV": 4.211, "highest_filled_state_shares": {"O": 0.9, "Si": 0.0, "Hf": 0.06, "Gd": 0.04, "Yb": 0.0}, "lowest_empty_state_shares": {"O": 0.17, "Si": 0.0, "Hf": 0.81, "Gd": 0.01, "Yb": 0.0}, "threshold_shift_V": 0.473, "largest_force_left_eV_per_angstrom": 0.325, "dopants": {"Gd": {"effective_coordination_number": 5.6, "oxygen_bond_angstrom": 2.3, "share_of_its_oxygens_on_Si": 0.55, "share_of_its_oxygens_on_Hf": 0.59}, "Yb": {"effective_coordination_number": 4.53, "oxygen_bond_angstrom": 2.171, "share_of_its_oxygens_on_Si": 0.88, "share_of_its_oxygens_on_Hf": 0.24}}, "Si_O_Si_bridges": 37, "oxygens_on_one_Si": 22, "O_O_bonds": 0}, "structure_from_the_learned_potentials": {"cell_angstrom": [10.5, 10.5, 29.0], "elements": "O O Si Si Si O O O Si O O Si O O Si O Si O Si Si O O O O O Si O Si O O O O Si O Si Si O O Si O O O O Si O O O O O O Si O O Si O O O O O O Si O Si O Si Si O O O Si Si O O O O O O O Hf O O Hf O Hf O Hf Hf O Hf O Hf Hf O O Hf O O O Hf O O O O O O Hf O O Hf O O Hf O O Hf O Hf O Hf O Hf Hf Hf O Hf O Hf O O O Hf O O O O O O O O O Hf O O Hf O Gd O O O O Yb Yb Gd Gd Yb O Yb Gd O O O O O O", "tags": "11100011100110011011101000011110000000100010011110101111001111101011100022111121112122111221121122212221122111211111211112212211121212112211111211111111111111111111", "positions_angstrom": [[4.369, 0.466, 10.881], [2.607, 2.144, 11.762], [0.983, 6.999, 10.814], [5.177, 0.056, 6.799], [10.236, 8.836, 7.185], [8.065, 0.122, 8.498], [4.167, 0.454, 17.492], [4.647, 2.118, 13.254], [9.283, 3.157, 10.895], [1.141, 4.42, 7.578], [4.697, 5.555, 5.618], [7.137, 1.061, 15.454], [8.389, 4.49, 10.691], [2.021, 5.082, 5.214], [1.091, 3.98, 6.012], [10.162, 6.203, 11.21], [3.783, 1.141, 12.266], [6.965, 6.523, 6.762], [8.231, 0.821, 9.921], [4.732, 4.09, 9.298], [2.264, 6.631, 11.678], [5.476, 10.496, 8.362], [8.25, 6.704, 9.253], [4.266, 1.364, 6.4], [8.49, 2.088, 6.769], [3.159, 6.142, 5.744], [2.283, 10.496, 5.428], [5.304, 0.992, 9.65], [0.364, 3.417, 11.103], [0.956, 0.504, 10.401], [5.174, 4.545, 10.746], [9.384, 10.019, 6.389], [2.674, 8.983, 5.942], [4.204, 9.258, 6.52], [2.622, 1.268, 6.412], [8.585, 3.684, 6.425], [8.774, 4.814, 7.606], [2.877, 6.382, 7.331], [10.492, 9.782, 10.237], [6.706, 0.15, 6.193], [2.934, 7.616, 5.06], [1.292, 8.655, 6.774], [2.059, 3.076, 17.992], [8.154, 0.487, 6.92], [1.854, 2.555, 5.834], [6.73, 1.188, 10.386], [3.076, 4.424, 9.171], [8.184, 0.721, 14.266], [7.992, 5.163, 16.714], [9.471, 7.399, 6.992], [9.286, 1.563, 13.433], [7.084, 4.106, 5.835], [9.699, 8.337, 13.668], [1.674, 9.271, 17.013], [0.136, 8.823, 16.542], [7.909, 6.972, 11.91], [10.009, 3.853, 5.579], [5.543, 4.683, 7.982], [3.36, 10.343, 13.227], [1.294, 6.531, 9.299], [8.613, 6.092, 10.725], [6.988, 2.68, 15.56], [2.746, 6.397, 13.218], [2.164, 1.002, 7.972], [8.336, 7.514, 13.403], [2.068, 5.464, 8.395], [1.956, 2.292, 14.981], [4.649, 2.432, 9.202], [8.682, 2.133, 12.034], [8.352, 6.4, 7.624], [6.032, 5.204, 6.508], [10.206, 9.215, 8.765], [9.418, 3.288, 22.295], [1.912, 10.148, 21.676], [9.22, 10.234, 18.927], [7.805, 8.281, 16.842], [4.638, 1.233, 20.246], [9.959, 1.569, 16.583], [3.355, 8.548, 22.125], [5.118, 8.043, 15.998], [7.467, 4.768, 20.277], [0.622, 10.496, 19.958], [9.996, 8.632, 23.94], [5.905, 3.666, 20.928], [1.943, 1.553, 23.601], [3.124, 1.512, 21.938], [8.889, 1.665, 18.188], [5.046, 5.669, 21.038], [0.784, 3.024, 16.415], [4.172, 3.33, 22.091], [8.729, 1.369, 22.091], [3.756, 2.062, 18.56], [0.484, 4.698, 15.464], [6.853, 4.704, 22.836], [5.886, 10.371, 21.073], [2.126, 1.711, 20.116], [9.809, 6.982, 22.054], [7.255, 7.695, 23.866], [5.98, 6.568, 22.915], [4.3, 6.846, 13.294], [9.923, 10.123, 21.8], [1.547, 3.504, 21.802], [2.024, 8.6, 23.755], [6.974, 1.902, 21.206], [8.122, 7.026, 19.138], [0.669, 6.874, 23.515], [1.766, 6.764, 21.816], [9.934, 1.764, 20.187], [9.331, 8.324, 18.187], [3.28, 8.106, 20.182], [1.935, 4.979, 23.824], [6.007, 4.056, 17.215], [5.796, 0.155, 15.142], [0.2, 0.831, 13.287], [8.776, 5.064, 18.678], [7.183, 4.273, 13.074], [8.762, 5.192, 22.056], [6.23, 9.118, 19.453], [0.984, 3.553, 19.785], [5.919, 5.057, 15.293], [1.8, 7.064, 19.433], [3.066, 5.124, 22.116], [0.555, 3.336, 23.496], [2.33, 5.106, 19.93], [8.425, 8.491, 22.461], [9.938, 1.371, 23.783], [6.724, 6.829, 15.96], [10.033, 4.928, 20.34], [10.104, 3.537, 18.191], [7.422, 10.285, 22.459], [6.186, 7.013, 19.818], [9.959, 5.162, 23.836], [9.091, 2.183, 9.601], [5.439, 8.34, 21.678], [7.443, 6.959, 21.483], [2.33, 9.827, 15.614], [3.984, 6.715, 23.176], [4.35, 10.472, 22.363], [1.526, 10.417, 18.166], [5.88, 6.097, 17.961], [8.063, 4.233, 14.713], [7.545, 3.17, 18.258], [5.052, 3.581, 19.1], [0.73, 10.221, 23.389], [6.925, 8.042, 14.044], [5.103, 4.412, 12.93], [0.364, 8.443, 19.724], [8.569, 6.274, 14.516], [9.649, 2.999, 14.167], [2.281, 7.876, 17.618], [1.825, 2.168, 9.705], [4.924, 8.741, 14.051], [3.792, 1.248, 15.348], [0.102, 6.742, 15.591], [1.32, 3.216, 13.155], [7.446, 0.635, 17.006], [1.103, 9.49, 13.75], [5.843, 9.617, 17.341], [10.309, 6.463, 17.892], [1.786, 7.318, 14.163], [2.75, 4.785, 13.403], [4.47, 2.887, 16.718], [0.696, 8.579, 11.124], [9.011, 10.206, 10.823]]}, "structure_after_r2SCAN": {"cell_angstrom": [10.5, 10.5, 29.0], "elements": "O O Si Si Si O O O Si O O Si O O Si O Si O Si Si O O O O O Si O Si O O O O Si O Si Si O O Si O O O O Si O O O O O O Si O O Si O O O O O O Si O Si O Si Si O O O Si Si O O O O O O O Hf O O Hf O Hf O Hf Hf O Hf O Hf Hf O O Hf O O O Hf O O O O O O Hf O O Hf O O Hf O O Hf O Hf O Hf O Hf Hf Hf O Hf O Hf O O O Hf O O O O O O O O O Hf O O Hf O Gd O O O O Yb Yb Gd Gd Yb O Yb Gd O O O O O O", "tags": "11100011100110011011101000011110000000100010011110101111001111101011100022111121112122111221121122212221122111211111211112212211121212112211111211111111111111111111", "positions_angstrom": [[4.394, 0.446, 10.83], [2.616, 2.127, 11.698], [1.004, 6.998, 10.779], [5.177, 0.056, 6.799], [10.236, 8.836, 7.185], [8.065, 0.122, 8.498], [4.035, 0.444, 17.364], [4.682, 2.101, 13.173], [9.283, 3.167, 10.808], [1.141, 4.42, 7.578], [4.697, 5.555, 5.618], [7.118, 1.086, 15.319], [8.405, 4.504, 10.614], [2.021, 5.082, 5.214], [1.091, 3.98, 6.012], [10.192, 6.196, 11.206], [3.809, 1.142, 12.192], [6.965, 6.523, 6.762], [8.242, 0.84, 9.912], [4.748, 4.107, 9.308], [2.333, 6.632, 11.568], [5.476, 10.496, 8.362], [8.264, 6.729, 9.242], [4.266, 1.364, 6.4], [8.49, 2.088, 6.769], [3.159, 6.142, 5.744], [2.283, 10.496, 5.428], [5.318, 1.018, 9.618], [0.367, 3.423, 11.017], [0.97, 0.504, 10.365], [5.236, 4.537, 10.746], [9.384, 10.019, 6.389], [2.674, 8.983, 5.942], [4.204, 9.258, 6.52], [2.622, 1.268, 6.412], [8.585, 3.684, 6.425], [8.774, 4.814, 7.606], [2.877, 6.382, 7.331], [10.496, 9.79, 10.223], [6.706, 0.15, 6.193], [2.934, 7.616, 5.06], [1.292, 8.655, 6.774], [1.991, 3.058, 17.818], [8.154, 0.487, 6.92], [1.854, 2.555, 5.834], [6.739, 1.233, 10.356], [3.089, 4.455, 9.188], [8.176, 0.685, 14.147], [7.916, 5.153, 16.66], [9.471, 7.399, 6.992], [9.291, 1.488, 13.3], [7.084, 4.106, 5.835], [9.777, 8.298, 13.586], [1.519, 9.307, 16.884], [-0.042, 8.862, 16.513], [7.948, 6.983, 11.884], [10.009, 3.853, 5.579], [5.543, 4.683, 7.982], [3.361, 10.333, 13.125], [1.255, 6.541, 9.252], [8.637, 6.101, 10.702], [7.071, 2.718, 15.403], [2.844, 6.375, 13.099], [2.164, 1.002, 7.972], [8.366, 7.539, 13.371], [2.068, 5.464, 8.395], [1.924, 2.429, 14.885], [4.646, 2.45, 9.182], [8.68, 2.11, 11.917], [8.352, 6.4, 7.624], [6.032, 5.204, 6.508], [10.206, 9.215, 8.765], [9.344, 3.269, 22.128], [1.838, 10.13, 21.509], [9.124, 10.221, 18.829], [7.691, 8.267, 16.8], [4.57, 1.203, 20.08], [9.914, 1.518, 16.49], [3.281, 8.53, 21.957], [5.085, 8.056, 15.812], [7.417, 4.731, 20.136], [0.546, 10.482, 19.831], [9.923, 8.613, 23.772], [5.849, 3.659, 20.791], [1.869, 1.535, 23.434], [3.05, 1.493, 21.771], [8.813, 1.645, 18.076], [4.988, 5.659, 20.89], [0.654, 3.001, 16.293], [4.098, 3.312, 21.924], [8.656, 1.35, 21.923], [3.696, 2.07, 18.423], [-0.026, 4.672, 15.437], [6.78, 4.686, 22.668], [5.814, 10.359, 20.932], [2.068, 1.716, 19.962], [9.735, 6.963, 21.886], [7.182, 7.676, 23.699], [5.906, 6.55, 22.747], [4.396, 6.821, 13.164], [9.849, 10.104, 21.632], [1.474, 3.485, 21.634], [1.95, 8.581, 23.588], [6.894, 1.885, 21.062], [8.063, 6.983, 19.035], [0.595, 6.856, 23.347], [1.692, 6.745, 21.649], [9.878, 1.752, 20.047], [9.232, 8.316, 18.108], [3.175, 8.097, 20.014], [1.861, 4.96, 23.657], [5.964, 4.058, 17.103], [5.766, 0.192, 15.007], [0.194, 0.744, 13.122], [8.736, 5.059, 18.57], [7.42, 4.369, 13.106], [8.689, 5.173, 21.888], [6.212, 9.107, 19.34], [0.927, 3.536, 19.632], [5.861, 5.07, 15.226], [1.681, 7.045, 19.275], [2.992, 5.106, 21.948], [0.481, 3.318, 23.328], [2.243, 5.095, 19.749], [8.351, 8.473, 22.294], [9.865, 1.353, 23.616], [6.69, 6.822, 15.853], [9.985, 4.903, 20.214], [10.029, 3.508, 18.066], [7.348, 10.266, 22.292], [6.12, 7.015, 19.68], [9.885, 5.144, 23.669], [9.112, 2.186, 9.518], [5.366, 8.321, 21.51], [7.367, 6.94, 21.339], [2.127, 9.849, 15.462], [3.911, 6.696, 23.009], [4.277, 10.454, 22.195], [1.442, 10.435, 18.048], [5.816, 6.11, 17.847], [8.328, 4.253, 14.74], [7.474, 3.126, 18.141], [4.986, 3.583, 18.976], [0.657, 10.203, 23.222], [6.963, 8.126, 13.948], [5.288, 4.38, 12.974], [0.297, 8.453, 19.597], [8.542, 6.367, 14.553], [9.73, 2.892, 14.029], [2.124, 7.873, 17.424], [1.816, 2.181, 9.667], [4.987, 8.76, 13.884], [3.687, 1.212, 15.255], [0.2, 6.823, 15.501], [1.331, 3.212, 13.021], [7.392, 0.649, 16.879], [1.171, 9.452, 13.479], [5.77, 9.613, 17.226], [10.283, 6.46, 17.838], [1.888, 7.309, 14.04], [2.752, 4.78, 13.34], [4.476, 2.845, 16.598], [0.722, 8.583, 11.106], [9.014, 10.206, 10.81]]}, "run_times": ["melt and quench of 2 cells with the learned potential PET-MAD, 64 runs (164 atoms): 2,868 to 4,470 s each on 4 vCPUs (AMD EPYC, Intel Xeon).", "r²SCAN relaxation in VASP, 128 runs (164 atoms): 917 to 5,126 s each on 16 vCPUs (AMD EPYC, Intel Xeon).", "HSE06 single point in VASP, 4 runs (164 atoms): 1,371 to 2,022 s each on 16 vCPUs (AMD EPYC, Intel Xeon)."]}